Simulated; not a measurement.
{"formula": "Gd2GaSbO7", "space_group": "Imma", "property": "Mössbauer parameters", "of": {"nucleus": "155Gd"}, "method": {"name": "r²SCAN", "program": "dft", "known_error": "In our tests its isomer shifts missed 17 measured ones by 0.02 mm/s on average, of a range of 0.7."}, "notes": ["The parameters are for atoms at rest. Velocities are for the γ ray of 86.5 keV. The coupling is eQVzz, for the ground level's tabulated quadrupole moment Q of +1270 mb (Stone, IAEA, INDC(NDS)-0833, 2021). A site's number counts its element's sites in the structure's order.", "The isomer shift is against a source in SmPd₃, from the density at the nucleus by a straight line that is fitted to the measured shifts of 17 sites. Thirteen of those sites are in closely related silicides, and none is in an oxide. In our tests on three metals, Vzz was 0.4 to 1.6 times the measured one.", "Spin–orbit coupling is left out, which can move the gradients at and beside Gd and Sb. In our tests it moved some heavy elements' by next to nothing, and Bi's in Bi₂Se₃ by over half.", "The gradients are those of the magnetic state, whose order, uneven filling of the orbitals or slight distortion can give a site a gradient or an asymmetry that the structure's symmetry forbids.", "The remaining notes are on the crystal's structure and ground state.", "The gap in r²SCAN is typically 20 to 30% too narrow, by our tests.", "r²SCAN can choose the wrong magnetic order, or give one to a crystal that really has none."], "values": {"sites": {"Gd1": {"isomer_shift_mm_per_s": 0.56, "quadrupole_coupling_mm_per_s": -7.73, "Vzz_1e21_V_per_m2": -17.6, "asymmetry": 0.36, "Vzz_axis": "towards a neighbouring O"}, "Gd2": {"isomer_shift_mm_per_s": 0.56, "quadrupole_coupling_mm_per_s": -11.42, "Vzz_1e21_V_per_m2": -26.0, "asymmetry": 0.23, "Vzz_axis": "towards a neighbouring O"}}, "mean_isomer_shift_mm_per_s": 0.56}, "structure": {"cell": {"a": 7.212, "b": 7.331, "c": 10.262}, "sites": [["Gd", "4a", 0, 0, 0], ["Gd", "4c", 0.25, 0.25, 0.25], ["Ga", "4d", 0.25, 0.25, 0.75], ["Sb", "4b", 0, 0, 0.5], ["O", "4e", 0, 0.25, 0.1261], ["O", "4e", 0, 0.25, 0.4213], ["O", "4e", 0, 0.25, 0.8313], ["O", "16j", 0.2026, 0.0408, 0.6254]], "relaxed_in": "r²SCAN", "starting_structure": "a calculated one from the Materials Project"}, "ground_state": {"method": "r²SCAN", "program": "dft", "energy_above_hull_meV_per_atom": 1, "magnetic_order": "antiferromagnetic"}, "notes_on_the_results": {"notes": ["No hyperfine field is given, since in our tests at Eu and Gd its contact part was 3 to 8 times the whole measured field."]}, "run_times": {"this_property": ["r²SCAN single point with electric field gradients (22 atoms, 5×5×5 k-mesh, spin-polarised): 69 s on 16 vCPUs (Intel Xeon)."]}}